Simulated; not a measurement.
{"formula": "Li4GeV2SiO10", "space_group": "P-4m2", "property": "magnetic ground state among collinear orders", "method": {"name": "r²SCAN+U (U = 1 eV on V)", "program": "dft", "known_error": "On oxides and halides with a U in our tests, it told rightly whether a magnet has a net moment or is an antiferromagnet in 158 of 184, missed measured ordered moments by 0.3 μB on average, and gave an order to 10 of 11 that really have none. Its competing phases and elements may have used any of our builds. Put on one zero, their energies agreed within 0.13 meV per atom in nine of ten, but about one magnetic run in fifty ended in another state."}, "notes": ["The moments are spins alone, and a site's is that within a sphere whose radius is about 0.4 of its atom's shortest bond.", "A label such as O1 counts that element's sites, in the structure's order.", "A U can give moments to a compound with one d electron that really has none, as it does the metal SrVO₃, and VO₂, whose ions really pair."], "caution": "Some of these results are doubtful; see the notes after them.", "structure": {"cell": {"a": 6.42, "c": 4.488}, "sites": [["Li", "4h", 0.2447, 0.2447, 0], ["Ge", "1c", 0.5, 0.5, 0.5], ["V", "2g", 0, 0.5, 0.4104], ["Si", "1d", 0, 0, 0.5], ["O", "2g", 0, 0.5, 0.7751], ["O", "4j", 0.2048, 0, 0.7162], ["O", "4k", 0.2843, 0.5, 0.2628]], "relaxed_in": "r²SCAN+U (U = 1 eV on V)", "starting_structure": "a calculated one from the Materials Project"}, "values": {"magnetic_order": "antiferromagnetic", "kind_of_order_is_decided_in_this_method": true, "net_moment_μB_per_formula_unit": 0.0, "site_moments_μB": {"V": [0.71, -0.71], "O1": [0.09, -0.09]}, "list_of_orders": [{"order": "the ground state's order (spins opposed in none of the V–V pairs at 4.49 Å and half at 4.61 Å)", "energy_meV_per_magnetic_atom": -0.5}, {"order": "spins opposed in all of the V–V pairs at 4.49 Å and half at 4.61 Å", "energy_meV_per_magnetic_atom": -0.5}, {"order": "parallel spins", "energy_meV_per_magnetic_atom": 0}, {"order": "spins opposed in all of the V–V pairs at 4.49 Å and none at 4.61 Å", "energy_meV_per_magnetic_atom": 0.1}]}, "ground_state": {"method": "r²SCAN+U", "program": "dft", "energy_above_hull_meV_per_atom": 3}, "notes_on_the_results": {"notes": ["By their coarse meshes of k-points, the list's energies can be several meV off.", "The lowest orders that were compared lie within 1 meV per magnetic atom of each other, so in this method the crystal would order only below about 10 K, if at all, unless other pairs of spins couple more strongly.", "Spins are parallel out to 4.49 Å, and opposed in half of the V–V pairs at 4.61 Å and in half at 5.85 Å. The spins form alternating (110) layers, 4.5 Å apart.", "This is the lowest state found from seven collinear starts. The list's distances and energies, per V, are from rougher runs with fewer k-points, on the structure relaxed from parallel spins. With the full k-points, and relaxed only where that promised a gain, this state lies 0.5 meV per V below parallel spins. Relaxing this order promised next to no gain, so its structure is the one to which the parallel start relaxed. The list leaves out further states, from +0.2 up.", "The electrons with a U may settle in several states, and this is the lowest that a search found in this cell."]}}